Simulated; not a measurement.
{"formula": "Cs3Ca2InCl9", "space_group": "P-3m1", "property": "band gap", "method": {"name": "HSE06, without phonons or spin–orbit coupling", "program": "dft", "known_error": "We have no test on such magnets, and in our tests on 44 magnetic insulators of 3d metals HSE06 missed the measured gap by 0.7 eV on average."}, "notes": ["Whether the gap is direct is judged in the zone of the magnetic cell, which is twice as large as the crystal's primitive cell and folds its bands.", "HSE06 with spin–orbit coupling isn't set up here for magnets.", "Spin–orbit coupling, which is left out, may change this gap.", "The remaining notes are on the crystal's structure and ground state.", "r²SCAN+rVV10 can choose the wrong magnetic order, or give one to a crystal that really has none."], "structure": {"cell": {"a": 7.613, "c": 9.326}, "sites": [["Cs", "1a", 0, 0, 0], ["Cs", "2d", "1/3", "2/3", 0.336], ["Ca", "2d", "1/3", "2/3", 0.836], ["In", "1b", 0, 0, 0.5], ["Cl", "3e", 0.5, 0, 0], ["Cl", "6i", 0.1676, 0.8324, 0.668]], "relaxed_in": "r²SCAN+rVV10", "starting_structure": "a calculated one from the Alexandria database"}, "values": {"band_gap_eV": 1.06, "gap_type": "indirect", "least_direct_gap_eV": 1.21, "band_gap_with_spin_orbit_eV": null, "sizes_of_the_largest_moments_within_atomic_spheres_μB": {"In": 0.34}}, "ground_state": {"method": "r²SCAN+rVV10", "program": "dft", "energy_above_hull_meV_per_atom": 62, "band_gap_eV": 0.54, "magnetic_order": "antiferromagnetic"}, "run_times": {"this_property": ["HSE06 single point with band energies (30 atoms, 8 k-points, bands at 5 k-points, spin-polarised): 1.7 min on 32 vCPUs (Intel Xeon)."]}}